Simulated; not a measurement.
{"series": "The resistivity of foreign atoms on the Al site of Ni3Al", "what_changes": "the foreign element", "about": "These values are gathered from the members' own records, and the series may have further members that aren't given here. A pair of members is compared in the methods that have both. The methods disagree on it if two put it in opposite orders, each by more than any stated margin, and it's otherwise too close to tell if one is within that margin. Signs are counted likewise. A percentage is null where the mean size is within the margin. Agreement between methods doesn't show that they're right.", "quantities": [{"quantity": "the added resistivity in the dilute limit, in µΩ·cm per at.%, as a mean over directions", "methods_and_checks": ["The cold residual resistivity of a lone relaxed defect, by plane-wave PAW DFT, with no spin–orbit coupling. This method passed its lab check on elemental metals. The main method differed from the measured residual resistivities of 67 solutes and vacancies, in 12 elemental metals, by 30% on average, where our limit for passing is 35%. The 6 vacancies were off by a factor of 1.6 on average (5 too high), and the 12 solutes in cobalt by a factor of 1.6 on average (11 too low). The worst was a magnetic solute, too low by a factor of 4.9 in r²SCAN, but within a quarter in three other functionals. The main method differed from 6 less certain values, among them Ru's only two, by a factor of 2.3 on average. We found no measurement for Rh, Ir or a compound."], "members": [{"member": "H bound to a vacancy on the Al site"}, {"member": "C beside a vacancy on the Al site"}, {"member": "N beside a vacancy on the Al site"}, {"member": "O bound to a vacancy on the Al site"}, {"member": "F"}, {"member": "Mg"}, {"member": "Si"}, {"member": "Cl"}, {"member": "Ti"}, {"member": "Co"}, {"member": "Cu"}, {"member": "Ru"}, {"member": "W"}]}]}